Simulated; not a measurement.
{"formula": "LuIr", "space_group": "Pm-3m", "property": "relaxed structure and ground state", "method": {"name": "r²SCAN0", "program": "dft", "in_general": "The crystal is relaxed with density functional theory in a plane-wave PAW code, using r²SCAN0, a hybrid of r²SCAN with a quarter of exact exchange, with spin. DFT starts from a learned potential's guess (PET-MAD or PET-OMat) where that lies near the starting structure, and from the starting structure too where the guess goes far. A few collinear magnetic orders are tried wherever a moment survives, and the relaxation keeps the starting symmetry unless such an order lowers it. All this is at 0 K, for perfectly ordered crystals, without zero-point energy, spin–orbit coupling, a Hubbard U or long-range dispersion forces. Here r²SCAN relaxes each crystal first and searches its magnetic orders. r²SCAN0 then relaxes it again on a coarser k-mesh, and its energy is corrected to the usual mesh by the change that r²SCAN shows between the two. In HSE06, where we tested it, that leaves an error of about 2 meV per atom in an insulator, and up to 20 in a metal. Where both functionals give a crystal no moments and a gap of over 0.15 eV, and r²SCAN shows that the coarser mesh displaces its structure, that is corrected in the same way."}, "notes": ["r²SCAN0 began from r²SCAN's result, and ran on a coarser k-mesh. Its energy is corrected to the usual mesh by the change that r²SCAN shows between the two, which in a metal leaves it uncertain by 5 to 20 meV per atom."], "structure": {"cell": {"a": 3.333}, "sites": [["Lu", "1a", 0, 0, 0], ["Ir", "1b", 0.5, 0.5, 0.5]], "relaxed_in": "r²SCAN0", "starting_structure": "a measured one from the Crystallography Open Database", "before_relaxation": {"space_group": "Pm-3m", "cell": {"a": 3.332}, "sites": [["Lu", "1a", 0, 0, 0], ["Ir", "1b", 0.5, 0.5, 0.5]]}}, "values": {"volume_Å3_per_atom": 18.51, "density_g_per_cm3": 16.47, "formation_energy_eV_per_atom": -1.138, "band_gap_eV": 0.0, "magnetic_order": "ferromagnetic", "net_spin_moment_μB_per_formula_unit": 0.08, "largest_atomic_spin_moment_μB": 0.28}, "measured": ["Measured at an unlisted temperature: a = 3.332 Å (Dwight et al., Acta Crystallographica 18, 835, 1965; COD 2310895). The relaxed volume is 0.1% larger."], "notes_on_the_results": {"notes": ["Relaxed LuIr: space group Pm-3m, 2 atoms in the primitive cell, 18.51 Å³ per atom, 16.47 g/cm³", "Neighbours: Lu has 8 Ir at 2.89 Å and 6 Lu at 3.33 Å. Ir has 8 Lu at 2.89 Å and 6 Ir at 3.33 Å.", "Formation energy: −1.138 eV per atom, from hcp Lu (space group P6_3/mmc, ferromagnetic in the lowest state that our search found in r²SCAN0, unlike the real metal) and fcc Ir (space group Fm-3m).", "Magnetism: ferromagnetic, with a net moment of 0.08 μB per formula unit (μ₀M = 0.025 T). The moments within atomic spheres, whose radii are about 0.4 of each atom's shortest bond and so grow with it, are Lu −0.06, Ir 0.28 μB. This order is the lowest that a search in r²SCAN found from two collinear starts.", "r²SCAN had relaxed the crystal to 18.55 Å³ per atom.", "Band gap (r²SCAN0): none, so it is a metal."]}, "run_times": {"this_calculation": ["r²SCAN single point, 8 runs (2 atoms): from 1 s (1,458 k-points, light settings) to 36 s (5,488 k-points, spin-polarised) on 4 vCPUs, summing to 1.7 min.", "r²SCAN relaxation, 5 runs (2 atoms, 4 steps): from 22 s (5,488 k-points) to 2.9 min (5,488 k-points, spin-polarised) on 4 vCPUs, summing to 5.2 min.", "r²SCAN0 single point, 3 runs (2 atoms, 1,372 k-points, spin-polarised): 79 to 91 s each on 16 vCPUs (AMD EPYC), summing to 4.3 min.", "r²SCAN0 relaxation (2 atoms, 1,372 k-points, spin-polarised, 4 steps): 3.3 min on 16 vCPUs (AMD EPYC).", "Together these used 2.5 vCPU-hours."]}}